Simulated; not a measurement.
{"formula": "TmMo6Se8", "space_group": "R-3", "property": "electric field gradients and quadrupole couplings", "method": {"name": "r²SCAN", "program": "our DFT code", "known_error": "In our tests on 74 crystals, 83 quadrupole couplings of various elements lay typically 10% from the measured ones, and within 25% four times in five, though small ones can be far off."}, "notes": ["The gradients are for atoms at rest. Vzz is the tensor's principal value of largest size. A coupling is the size of eQVzz/h, for the isotope's tabulated quadrupole moment Q (Stone, IAEA, INDC(NDS)-0833, 2021). A site's number counts its element's sites in the structure's order.", "In our tests on five metals of lanthanides with 4f in the core, each relaxed in both codes, our DFT code's and VASP's gradients at atoms other than the lanthanide and Pt differed by up to a quarter, and small ones and their asymmetries by more.", "Any hyperfine field from the 4f moments of Tm is left out.", "The remaining notes are on the crystal's structure and ground state.", "Tm is calculated as trivalent, with its 4f electrons held in the core, so their moment and levels are left out. Its PAW file is pslibrary's, regenerated with an added f projector that was set by agreement with VASP."], "caution": "Some of these results are doubtful; see the notes after them.", "values": {"sites": {"Tm": {"Vzz_1e21_V_per_m2": null}, "Mo": {"Vzz_1e21_V_per_m2": 3.31, "asymmetry": 0.88, "Vzz_axis": "towards a neighbouring Se", "isotope": "95Mo", "quadrupole_coupling_size_MHz": 1.76, "highest_NQR_line_MHz": 0.475}, "Se1": {"Vzz_1e21_V_per_m2": 4.27, "asymmetry": 0.0}, "Se2": {"Vzz_1e21_V_per_m2": -9.52, "asymmetry": 0.22}}}, "structure": {"cell": {"a": 9.494, "c": 11.75}, "sites": [["Tm", "3a", 0, 0, 0], ["Mo", "18f", 0.0181, 0.17, 0.4057], ["Se", "6c", 0, 0, 0.2351], ["Se", "18f", 0.0067, 0.6259, 0.7483]], "relaxed_in": "r²SCAN", "starting_structure": "a calculated one from the Materials Project"}, "ground_state": {"method": "r²SCAN", "program": "our DFT code", "energy_above_hull_meV_per_atom": 27, "magnetic_order_without_4f_moments": "none"}, "notes_on_the_results": {"notes": ["In 10²¹ V/m², Vzz comes out as −19.7 (asymmetry 0.00) at Tm. That isn't given as a value, since the 4f electrons are frozen as a round shell, which leaves out their own gradient.", "By Löwdin's projections, Mo's d orbitals hold 5.24 electrons, and dxy + dx²−y² − (dxz + dyz)/2 − dz² is +0.02, with z along the axis of Vzz. These counts move charge from anions to cations, so they compare only between sites with like neighbours, and to about 0.03 electron. A positive imbalance makes Vzz more positive, but uneven p orbitals, which aren't counted, often outweigh it.", "At Se1 and Se2, a coarser mesh of k-points may change the gradient by up to a quarter, or by 0.04 × 10²¹ V/m² where it is small.", "Where the asymmetry is near 1, Vzz's sign and axis say little.", "The remaining notes are on the crystal's structure and ground state.", "The ground state's Fermi level lies about 0.2 eV below a gap of about 1.0 eV, with 1 hole between them for every 15 atoms."]}, "run_times": {"this_property": ["Our DFT code, r²SCAN single point with electric field gradients, 2 runs (15 atoms): 19 s (320 k-points) and 28 s (686 k-points) on 16 vCPUs (AMD EPYC).", "Our DFT code, r²SCAN single point (15 atoms, 320 k-points): 26 s on 16 vCPUs (AMD EPYC).", "Together these used 19 vCPU-minutes."]}}